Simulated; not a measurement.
{"formula": "InBrCl2", "space_group": "P-1", "property": "orbital make-up of the electronic states", "method": {"name": "r²SCAN+rVV10, with Löwdin's projections of the states", "program": "our DFT code", "known_error": "In our tests on 61 crystals, our DFT code and VASP agreed within 0.05 eV on a centre and 1 point on a share nine times in ten, but another choice of orbitals often changes a share by 10 to 60% of itself, and typically moves a centre by 0.1 eV, or by 0.3 for an early metal's d and 0.7 for a metal's p."}, "notes": ["Our DFT code projects the states on free atoms' orbitals, made orthogonal by Löwdin's method, and our own script averages over energy, so counts and shares are approximate.", "A shell's centre is the mean energy of the middle 80% of its filled states, over all its element's atoms, and its marks are the means around their 10% and 90% points. Its count includes its share of the bonds, so a formally empty shell has one too.", "Energies are from the valence-band top, and states are counted down to −17 eV. A shell may have gaps between its marks, so its centre is a mean and needn't be a level. Weight in a distant band can pull a mark far out, and the centre too.", "The shares of the highest filled and the lowest empty state are means over any states that are degenerate with them. Those within 0.3 eV can differ, since a flatter band nearby can outweigh that state.", "The rest of the states lies in shells that aren't named, such as most elements' outer s, or in no orbital, as between the atoms.", "These states are calculated without spin–orbit coupling, which would split Br 4p and In 5p.", "The remaining notes are on the crystal's structure and ground state.", "The gap of a halide in r²SCAN+rVV10 is typically 25 to 35% too narrow, by our tests."], "structure": {"cell": {"a": 6.415, "b": 6.555, "c": 7.126, "alpha": 90.77, "beta": 116.61, "gamma": 119.08}, "sites": [["In", "2i", 0.1678, 0.3346, 0.0005], ["Br", "2i", 0.0088, 0.0841, 0.2545], ["Cl", "2i", 0.3021, 0.7205, 0.2381], ["Cl", "2i", 0.3398, 0.567, 0.7643]], "relaxed_in": "r²SCAN+rVV10", "starting_structure": "a calculated one from the Open Quantum Materials Database"}, "values": {"filled_shells": {"In 5s": {"electrons_per_atom": 0.8, "centre_eV": -5.61, "lower_mark_eV": -14.3, "upper_mark_eV": -4.1}, "In 5p": {"electrons_per_atom": 1.4, "centre_eV": null, "lower_mark_eV": null, "upper_mark_eV": -1.7}, "Br 4p": {"electrons_per_atom": 5.3, "centre_eV": -1.01, "lower_mark_eV": -3.3, "upper_mark_eV": -0.1}, "Cl 3p": {"electrons_per_atom": 5.4, "centre_eV": -1.58, "lower_mark_eV": -3.7, "upper_mark_eV": -0.5}}, "shares_within_0.3_eV_of_the_valence_band_top_percent": {"Br 4p": 73, "Cl 3p": 25, "the rest": 1}, "shares_within_0.3_eV_of_the_conduction_band_bottom_percent": {"In 5s": 55, "Cl 3p": 21, "Br 4p": 14, "In 5p": 1, "the rest": 10}, "shares_of_the_highest_filled_state_percent": {"Br 4p": 74, "Cl 3p": 25, "the rest": 1}, "shares_of_the_lowest_empty_state_percent": {"In 5s": 57, "Cl 3p": 19, "Br 4p": 13, "the rest": 11}}, "ground_state": {"method": "r²SCAN+rVV10", "program": "our DFT code", "energy_above_hull_meV_per_atom": 2, "magnetic_order": "none"}, "notes_on_the_results": {"notes": ["Part of In 5p lies far down, among the s bands, which pull its lower mark down to −14.4 eV, and can pull its centre too, which comes out at −6.64 eV, so neither is given as a value."]}, "run_times": {"this_property": ["Our DFT code, r²SCAN+rVV10 single point with density of states (8 atoms, 120 k-points, 1,080-point k-mesh for the density of states): 19 s on 16 vCPUs (AMD EPYC)."]}}